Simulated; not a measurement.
{"formula": "Ta4NbMo3", "space_group": "Pmmm", "property": "optical response and colour of a metal", "method": {"name": "r²SCAN", "program": "dft", "known_error": "In our tests on 21 metals, its reflectance near 633 nm missed the measured one by 4 percentage points in the median, but by 19 to 28 in copper, TiN and AuAl₂, and in an earlier test by 38 in VN."}, "notes": ["The spectrum is that of independent particles, without local fields or spin–orbit coupling. The free electrons' damping isn't calculated, but taken as 0.1 eV. The transitions between bands are smeared by 0.1 eV, and their lifetimes, which would smooth peaks and dips, are left out.", "A reflectance is a flat surface's at normal incidence, and the colour is that of its mirror reflection in daylight. They and ε are means over polarisations. The film is free-standing and has that mean ε, and the sunlight is AM1.5G. The sphere is far smaller than the wavelength, and a value for a range is a mean over photon energy.", "The lowest plasmon is taken as the first energy at which ε₁ rises through zero with an ε₂ under 2, or under 5 if that zero is sharp. The strongest peak of energy loss can lie far higher. Over 8 eV ε₁ often grazes zero, so the plasmon can be many eV wide, and another zero could have counted. Its energy hasn't been tested against measurement."], "values": {"unscreened_plasma_energy_of_free_electrons_eV": 6.92, "least_unscreened_plasma_energy_over_polarisations_eV": 6.27, "polarisation_of_plasmon_and_onset": "along a", "lowest_plasmon_eV": 14.64, "interband_onset_eV": null, "reflectance_percent": {"450 nm": 51, "550 nm": 50, "633 nm": 54, "650 nm": 56}, "permittivity_at_633_nm": {"ε1": -3.0, "ε2": 16}, "interband_ε2": {"0.5 eV": 95, "0.75 eV": 36, "1 eV": 23, "1.25 eV": 23, "1.5 eV": 21, "2 eV": 16, "3 eV": 19, "5 eV": 18}, "plasmonic_quality_−ε1/ε2_at_633_nm": 0.18, "colour_CIELAB": {"L*": 76, "a*": 3, "b*": 0, "C*": 3}, "sunlight_absorbed_by_an_opaque_piece_percent": 33, "daylight_through_a_10_nm_film_percent": 26, "width_of_hyperbolic_range_eV": 0.0, "absorption_of_a_small_sphere_in_water_um2_per_um3": {"400 to 700 nm": 13, "700 to 1350 nm": 4.3}, "mean_interband_ε2_from_800_to_2500_nm": 33}, "structure": {"cell": {"a": 3.237, "b": 4.571, "c": 9.17}, "sites": [["Ta", "1a", 0, 0, 0], ["Ta", "1c", 0, 0, 0.5], ["Ta", "2r", 0, 0.5, 0.2578], ["Nb", "1f", 0.5, 0.5, 0], ["Mo", "1h", 0.5, 0.5, 0.5], ["Mo", "2s", 0.5, 0, 0.2496]], "relaxed_in": "r²SCAN", "starting_structure": "a calculated one from the Alexandria database"}, "ground_state": {"method": "r²SCAN", "program": "dft", "energy_above_hull_meV_per_atom": 23, "magnetic_order": "none"}, "notes_on_the_results": {"notes": ["The free electrons' plasma energy is 6.92 eV (7.7 along a, 6.7 along b and 6.3 along c). The plasmon is given for light polarised along a, where the crystal conducts best. That polarisation's ε₁ first rises through zero at 2.08 eV, but with an ε₂ of 17 that is too damped to count as a plasmon. The lowest zero that is sharp, or has little loss, is the plasmon at 14.64 eV.", "Up to 8 eV, the mean ε₂ of the transitions between bands has a local peak of 20 at 4.6 eV. For light polarised along a, the ε₂ of the transitions between bands is already over 1 at 0.3 eV, the lowest energy that is looked at, so no onset is given. A clear window, in which it stays under 1 just above the plasmon, is looked for only where the plasmon lies under 5 eV.", "At 633 nm, depending on the polarisation, it reflects 53% along a, 55% along b and 55% along c, a contrast of 2 points.", "The absorption of a small sphere of it in water has no strong, clear peak between 0.5 and 5 eV, but rises to 29 μm² per μm³ by 5 eV. The sphere's plasmon needs ε₁ near −3.5 and a small ε₂.", "From 4.20 eV to 4.56 eV, ε₁ is negative for one polarisation and positive for another, and that is the widest of several such stretches. But to count as hyperbolic it has to be larger in size than ε₂ in both, and no such range is 0.05 eV wide. Within that stretch it comes nearest at 4.39 eV, where ε is −1.6 + 19i along a, 0.45 + 19i along b and 1.7 + 20i along c."]}, "run_times": {"this_property": ["r²SCAN single point with independent-particle optics (8 atoms, 420 k-points, 210-point k-mesh for the optics, 137 bands, k·p interpolation between the k-points): 1.9 min on 4 vCPUs (AMD EPYC)."]}}